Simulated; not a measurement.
{"formula": "Ti4Mo3Zn", "space_group": "Pmmm", "property": "optical response and colour of a metal", "method": {"name": "r²SCAN", "program": "dft", "known_error": "In our tests on 21 metals, its reflectance near 633 nm missed the measured one by 4 percentage points in the median, but by 19 to 28 in copper, TiN and AuAl₂, and in an earlier test by 38 in VN."}, "notes": ["The spectrum is that of independent particles, without local fields or spin–orbit coupling. The free electrons' damping isn't calculated, but taken as 0.1 eV. The transitions between bands are smeared by 0.1 eV, and their lifetimes, which would smooth peaks and dips, are left out.", "A reflectance is a flat surface's at normal incidence, and the colour is that of its mirror reflection in daylight. They and ε are means over polarisations. The film is free-standing and has that mean ε, and the sunlight is AM1.5G. The sphere is far smaller than the wavelength, and a value for a range is a mean over photon energy.", "The lowest plasmon is taken as the first energy at which ε₁ rises through zero with an ε₂ under 2, or under 5 if that zero is sharp. The strongest peak of energy loss can lie far higher. Over 8 eV ε₁ often grazes zero, so the plasmon can be many eV wide, and another zero could have counted. Its energy hasn't been tested against measurement."], "structure": {"cell": {"a": 3.199, "b": 4.536, "c": 8.625}, "sites": [["Ti", "1a", 0, 0, 0], ["Ti", "1c", 0, 0, 0.5], ["Ti", "2r", 0, 0.5, 0.2397], ["Mo", "1f", 0.5, 0.5, 0], ["Mo", "2s", 0.5, 0, 0.2563], ["Zn", "1h", 0.5, 0.5, 0.5]], "relaxed_in": "r²SCAN", "starting_structure": "a calculated one from the Alexandria database"}, "values": {"unscreened_plasma_energy_of_free_electrons_eV": 4.84, "least_unscreened_plasma_energy_over_polarisations_eV": 3.33, "polarisation_of_plasmon_and_onset": "along a", "lowest_plasmon_eV": 12.31, "interband_onset_eV": null, "reflectance_percent": {"450 nm": 55, "550 nm": 59, "633 nm": 59, "650 nm": 59}, "permittivity_at_633_nm": {"ε1": -0.79, "ε2": 27}, "interband_ε2": {"0.5 eV": 100, "0.75 eV": 75, "1 eV": 54, "1.25 eV": 32, "1.5 eV": 25, "2 eV": 26, "3 eV": 18, "5 eV": 11}, "plasmonic_quality_−ε1/ε2_at_633_nm": 0.03, "colour_CIELAB": {"L*": 81, "a*": -2, "b*": 3, "C*": 4}, "sunlight_absorbed_by_an_opaque_piece_percent": 35, "daylight_through_a_10_nm_film_percent": 17, "width_of_hyperbolic_range_eV": 0.0, "absorption_of_a_small_sphere_in_water_um2_per_um3": {"400 to 700 nm": 12, "700 to 1350 nm": 4.4}, "mean_interband_ε2_from_800_to_2500_nm": 54}, "ground_state": {"method": "r²SCAN", "program": "dft", "energy_above_hull_meV_per_atom": 55, "magnetic_order": "none"}, "notes_on_the_results": {"notes": ["The free electrons' plasma energy is 4.84 eV (6.3 along a, 4.3 along b and 3.3 along c). The plasmon is given for light polarised along a, where the crystal conducts best. That polarisation's ε₁ first rises through zero at 1.79 eV, but with an ε₂ of 22 that is too damped to count as a plasmon. The lowest zero that is sharp, or has little loss, is the plasmon at 12.31 eV.", "For light polarised along a, the ε₂ of the transitions between bands is already over 1 at 0.3 eV, the lowest energy that is looked at, so no onset is given. A clear window, in which it stays under 1 just above the plasmon, is looked for only where the plasmon lies under 5 eV.", "At 633 nm, by axis, ε is 0.19 + 25i along a, −3.9 + 28i along b and 1.3 + 28i along c. Depending on the polarisation, it reflects 57% along a, 61% along b and 58% along c, a contrast of 4 points.", "The absorption of a small sphere of it in water has no strong, clear peak between 0.5 and 5 eV, but rises to 41 μm² per μm³ by 5 eV. The sphere's plasmon needs ε₁ near −3.5 and a small ε₂.", "From 3.14 eV to 3.66 eV, ε₁ is negative for one polarisation and positive for another, and that is the widest of several such stretches. But to count as hyperbolic it has to be larger in size than ε₂ in both, and no such range is 0.05 eV wide. Within that stretch it comes nearest at 3.61 eV, where ε is 0.71 + 20i along a, −0.55 + 18i along b and 0.16 + 22i along c."]}, "run_times": {"this_property": ["r²SCAN single point with independent-particle optics (8 atoms, 504 k-points, 252-point k-mesh for the optics, 127 bands, k·p interpolation between the k-points): 90 s on 4 vCPUs (AMD EPYC)."]}}